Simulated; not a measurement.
{"film": "amorphous In–Ga–Zn oxide (In:Ga:Zn = 3:2:1)", "defect": "one added O", "series": "Added O atoms in amorphous In–Ga–Zn oxide (In:Ga:Zn = 3:2:1), from site to site", "method": "Plane-wave PAW DFT in our DFT code, at the one k-point (¼, ¼, ¼) and at the film's own fixed lattice. r²SCAN found the structures, with the middle of a smooth cutoff at 330 eV in the searches and then at 540 eV. HSE06, DD-PBE0 and HISS are single points at those structures, at 510 eV. DD-PBE0 has 1/ε∞ = 0.267 of exact exchange, by the film's calculated ε∞, and HISS is a double range-separated hybrid. An even number of electrons was relaxed without spin, and then tested for a lower magnetic state in r²SCAN, but in the hybrids only at a peroxide's saddles with a narrow gap. \"HSE06, relaxed\" is no single point, but has each structure converged again in HSE06. At each charge DFT relaxed starting structures about the site. Where a first round of those gave a form of the wanted sort, with an even number of electrons, a learned potential proposed more. The lowest form of that sort was taken, which needn't be the lowest in the cell. Where hops were searched, it then settled, step by step, into any lower minimum that it reaches with its charge kept, either over less than 0.2 eV or, if that minimum is no hop away, by a way no higher than its lowest hop. The film wasn't annealed about it. At −2 the added O is an oxide ion like the rest, and is taken to be the one that is left over when all O are matched to the perfect film's sites by the least movement. At 0 two O are bonded, as a peroxide. The first starts lay within about 3.5 Å of the chosen O, and were followed wherever they relaxed to. The charge −1, which has one hole within 4.2 Å of the added O, was searched from their forms. A single hole counts as trapped if two atoms have at least 0.45 of its spin in r²SCAN, by Hirshfeld's moments. r²SCAN tends to spread a hole, and to distort the film too little about it. It may find none where a hybrid would, and the hybrids' single points may bind one too weakly. That, or a missed form, would make the correlation energy U too low. So a hole was also relaxed in HSE06 directly, with the metals pushed back from one O near the defect, and the spin set there. It began from r²SCAN's lowest minimum, or from the form with no hole, and r²SCAN's starts may include its result. In \"HSE06, relaxed\", levels and comparisons between sites take the lower of the two forms, unless that hole went over 4.2 Å away. Where it's over 0.1 eV the lower, those comparisons leave out the other methods' values that involve this charge, as a film's means always do. They leave out those values in every method where HSE06's hole didn't stay at the defect, and r²SCAN's lies over 0.2 eV above one that spread or went elsewhere. A formation energy has the Fermi level at the same method's conduction edge, counts O from ½O₂ at rest, and has Kumagai and Oba's correction for a charge's images. A level (q/q′) is the Fermi level at which those charges' lowest forms tie. Unless they say otherwise, levels are counted from the same method's conduction edge in the perfect cell, with its atoms at rest, so a positive one is in the band. The valence edge is that cell's highest filled level, and a level under it means that the holes would rather be in the band. Two charges' forms may lie at different places, and what is calculated from both then includes the energy of that move. The edges are from a 2×2×2 mesh through Γ. Electrons that spread over more than a quarter of the atoms are the band's, and give no value. Atoms' charges and spins, lengths and harmonic wavenumbers are r²SCAN's, the last with all but the defect's own atoms held. A free energy adds the ideal gases, those atoms' modes and an O₂'s spin states, less the chosen O's three modes for each O of the film that those atoms include or replace, and no other change in the film's vibrations or edges. To see whether the glass itself had relaxed, each of r²SCAN's forms was undone and relaxed, which can miss a gain. A form one hop away wasn't, and may include one. It's the end of a hop that was recorded, and others may end lower. In, Ga and Zn count as bonded to O, F or N within 2.65, 2.35 and 2.5 Å, and to Cl within 0.35 more. Two anions are bonded within 2.1 Å, or 2.3 with Cl. A metal's count of O leaves out an added O₂. Its bond to O is broken or made if it passes that length by 0.15 Å on both sides. Coordinates are in Å from the middle of the defect's anions, or from the O that has most of a lone hole, as are a form's distances to the chosen site and to other forms. The film's change leaves out any atom that is added or taken out, with its bonds.", "film's_making": "The film is modelled by 8 cubic, periodic and stoichiometric cells of 174 atoms, with no surface and no hydrogen of their own. A learned potential cooled each from a melt, at 10 K/ps from 1,900 to 700 K, at no pressure. r²SCAN relaxed the cells to zero pressure, though a cube keeps a shear stress of about 1 GPa, and aged them: it put a vacancy (neutral, and +2) or a proton at each O, or a hydride beside each metal atom, relaxed, undid that and relaxed again, and kept any form that was over 0.04 eV lower with no O–O or metal–metal bond. A wider search can still find lower ones. A sputtered or ALD film isn't made so, and its structure may differ.", "known_errors": "At 30 sites of ten such defects in three compositions, r²SCAN's search was repeated with up to twice the starts and other random shakes. Of their 55 forms, 51 kept their energy within 0.05 eV. The other four differed by 0.3 to 0.5 eV (20 to 35% of r²SCAN's mean gap), two each way, so a search can miss a lower form. In cells four times as large, relaxed again in r²SCAN at the lower cutoff and with no new search, 55 formation energies moved by 0.13 eV, and 39 levels by 0.12 (root mean squares; both about 9% of that gap). Those of charged added O, of two holes and of two trapped electrons moved by up to 0.5. At the same structures, 16 r²SCAN levels differed in VASP by 0.04 eV, and 47 formation energies by 0.08 (root mean squares; 3 and 6% of that gap). From each method's conduction edge, 27 two-electron levels of added O, and of N, F or Cl in an O's place, lay on average 0.60 eV higher in r²SCAN than in the RPA with G₀W₀'s edge, and 0.42 higher in HSE06 (20 and 14% of G₀W₀'s gap). DD-PBE0's and HISS's differed from the RPA's by 2 and 4% of it (root mean squares).", "lab_check": "No energy or level of this defect in an amorphous film was compared with a measurement, so those and their trends with composition are unchecked. We found no sound measured energy of a peroxide of In, Ga or Zn. In crystals, the enthalpies of making Li₂O₂, SrO₂ and BaO₂ from their metals' oxides and O₂ were compared with measured ones, at 298 K and with r²SCAN's harmonic modes. HSE06's were too high by 0.29 eV for each added O (a root mean square; 49% of their size), which misses our bar of 0.2 eV, DD-PBE0's by 49%, HISS's by 41% and r²SCAN's by 27%. HSE06's changes between metals were off by 17% of the measured changes, within our bar of 50%. HSE06's gap of amorphous InGaZnO₄ is 21% under measured ones, and DD-PBE0's and HISS's are 8 to 9% over.", "cell": {"atoms": "In36 Ga24 Zn12 O102", "side_Å": 13.07, "film's_density_g/cm³": 6.15}, "site": "cell 1, site 159, an O that was chosen at random, apart from its cell's others", "cell's_gap_eV": {"r²SCAN": 1.32, "HSE06": 2.41, "DD-PBE0": 3.26, "HISS": 3.31, "HSE06, relaxed": 2.5}, "calculated_static_permittivity_in_the_correction": 14.0, "charges": [{"charge": "0", "starting_structures": "39", "it_is": "a peroxide ion", "bonds": ["O–O at 1.492 Å"], "its_anions": [{"atom": "O", "its_metals_(and_how_many_O_each_has)": "In at 2.13 Å (5 O)", "Bader_charge_e": -0.66}, {"atom": "O", "its_metals_(and_how_many_O_each_has)": "In at 2.26 Å (6 O), In at 2.36 Å (6 O), In at 2.37 Å (6 O)", "Bader_charge_e": -0.75}], "from_the_chosen_site_Å": 3.18, "film's_change": {"furthest_move": "O by 0.31 Å", "bonds_broken": "1 In–O"}, "atoms_within_3.5_Å_xyz": "O 0.54 0.27 -0.43; O -0.54 -0.27 0.43; In 0.02 2.34 -0.48; In 0.30 -2.21 1.24; In -0.65 0.71 2.58; In -2.78 0.22 -0.16; O 1.56 -2.41 -0.45; O -2.02 2.04 -0.75; O -0.51 2.56 1.57; Zn 2.15 -1.00 -1.95; O 0.65 -0.99 2.95; O 1.96 2.62 0.43; Ga 3.10 1.14 0.46; O -2.70 0.35 2.06; O -0.71 1.20 -3.15; O 2.98 -0.28 1.71; O 0.58 -1.83 -2.88", "its_own_atoms'_wavenumbers_cm⁻¹": [842, 477, 396, 291, 212, 174], "highest_filled_Kohn–Sham_level,_where_it's_over_the_valence_edge_and_lies_at_the_defect,_from_the_conduction_edge_eV": {"r²SCAN": -1.1, "HSE06": -2.21, "DD-PBE0": -3.08, "HSE06, relaxed": -2.07}, "formation_energy_eV": {"r²SCAN": 0.42, "HSE06": 0.55, "DD-PBE0": 0.54, "HISS": 0.46, "HSE06, relaxed": 0.56}, "to_add_for_a_free_energy_eV": {"against": "0.2 bar of O₂"}}, {"charge": "−1", "starting_structures": "9, of which 5 spread the hole over many atoms and 1 trapped their charge on other atoms", "its_anions": [{"atom": "O", "its_metals_(and_how_many_O_each_has)": "Zn at 2.07 Å (5 O), In at 2.08 Å (6 O), In at 2.10 Å (6 O), Ga at 2.17 Å (5 O)", "Bader_charge_e": -1.28}], "atoms_with_at_least_0.1_of_the_hole's_spin": [{"atom": "O", "its_metals_(and_how_many_O_each_has)": "In at 2.18 Å (6 O), In at 2.18 Å (6 O), In at 2.31 Å (7 O), In at 2.58 Å (6 O)", "Bader_charge_e": -1.01, "spin": 0.51, "is_the_defect's_own_atom": false}, {"atom": "O", "its_metals_(and_how_many_O_each_has)": "Ga at 1.90 Å (5 O), In at 2.14 Å (6 O), In at 2.29 Å (6 O), In at 2.43 Å (6 O)", "Bader_charge_e": -1.15, "spin": 0.29, "from_the_first_Å": 2.34, "is_the_defect's_own_atom": false}, {"atom": "O", "its_metals_(and_how_many_O_each_has)": "Zn at 2.15 Å (5 O), In at 2.20 Å (6 O), In at 2.23 Å (7 O), In at 2.25 Å (6 O)", "Bader_charge_e": -1.25, "spin": 0.1, "from_the_first_Å": 2.66, "is_the_defect's_own_atom": false}], "from_the_chosen_site_Å": 5.32, "film's_change": {"furthest_move": "O by 1.36 Å", "move_over_0.5_Å": "4 O and 1 Zn", "bonds_broken": "2 In–O and 1 Zn–O", "bonds_made": "2 In–O and 1 Zn–O"}, "atoms_within_3.5_Å_xyz": "O 0.00 0.00 0.00; Zn 1.63 -0.99 -0.80; In -1.43 -1.45 -0.42; In 0.42 1.78 -1.04; Ga -0.67 0.43 2.02; O -0.22 2.15 1.41; O 0.45 -2.54 0.37; O 0.99 0.16 -2.50; O -2.08 -0.83 1.62; O 0.63 -0.73 2.69; O 2.92 -0.54 0.66; O -1.49 2.48 -1.33; Ga 2.36 -0.10 2.39; O 2.18 2.56 -0.15; O -3.19 -0.35 -1.06; Ga 0.33 -2.51 2.24", "formation_energy_eV": {"r²SCAN": 0.44, "HSE06": 0.74, "DD-PBE0": 0.37, "HISS": 0.31, "HSE06, relaxed": 0.64}, "of_which_the_images'_correction_in_r²SCAN_eV": 0.09, "the_hole_as_it_relaxed_in_HSE06_directly,_with_that_method's_lengths_and_spins": {"its_anions": [{"atom": "O", "its_metals_(and_how_many_O_each_has)": "In at 2.07 Å (6 O), Zn at 2.07 Å (5 O), In at 2.09 Å (6 O), Ga at 2.16 Å (5 O)"}], "atoms_with_at_least_0.1_of_the_hole's_spin": [{"atom": "O", "its_metals_(and_how_many_O_each_has)": "In at 2.16 Å (6 O), In at 2.22 Å (6 O), In at 2.35 Å (7 O)", "spin": 0.7, "is_the_defect's_own_atom": false}, {"atom": "O", "its_metals_(and_how_many_O_each_has)": "Ga at 1.90 Å (5 O), In at 2.13 Å (5 O), In at 2.28 Å (6 O), In at 2.40 Å (6 O)", "spin": 0.2, "from_the_first_Å": 2.36, "is_the_defect's_own_atom": false}], "from_the_chosen_site_Å": 5.33, "from_the_other_charges'_forms_Å": {"0": 6.7, "−2": 0.2}, "film's_change": {"furthest_move": "O by 1.35 Å", "move_over_0.5_Å": "2 O and 1 Zn", "bonds_broken": "2 In–O and 1 Zn–O", "bonds_made": "2 In–O and 1 Zn–O"}, "formation_energy_eV": {"HSE06, relaxed": 0.64}}}, {"charge": "−2", "starting_structures": "39", "it_is": "an oxide ion", "its_anions": [{"atom": "O", "its_metals_(and_how_many_O_each_has)": "Ga at 2.01 Å (5 O), In at 2.06 Å (6 O), In at 2.11 Å (6 O), Zn at 2.25 Å (5 O)", "Bader_charge_e": -1.29}], "from_the_chosen_site_Å": 5.51, "film's_change": {"furthest_move": "O by 1.15 Å", "move_over_0.5_Å": "3 O and 1 Zn", "bonds_broken": "3 In–O, 1 Ga–O and 1 Zn–O", "bonds_made": "2 In–O and 1 Zn–O"}, "atoms_within_3.5_Å_xyz": "O 0.00 0.00 0.00; Ga -0.56 0.42 1.89; In -1.34 -1.48 -0.50; In 0.50 1.73 -1.10; Zn 1.77 -1.08 -0.89; O -0.11 2.17 1.32; O 0.61 -2.55 0.24; O 1.07 -0.01 -2.45; O -2.05 -0.88 1.56; O 0.75 -0.75 2.58; O 3.03 -0.53 0.55; O -1.41 2.45 -1.40; O -3.10 -0.38 -1.17; Ga 0.50 -2.53 2.12; Ga 2.48 -0.10 2.31; O 2.28 2.54 -0.21", "its_own_atoms'_wavenumbers_cm⁻¹": [609, 469, 322], "formation_energy_eV": {"r²SCAN": -0.5, "HSE06": -0.65, "DD-PBE0": -1.41, "HISS": -1.63, "HSE06, relaxed": -0.74}, "of_which_the_images'_correction_in_r²SCAN_eV": 0.33, "to_add_for_a_free_energy_eV": {"against": "0.2 bar of O₂", "100 °C": 0.4}}], "between_the_charges'_forms_in_r²SCAN_Å": {"0 and −1": 6.7, "0 and −2": 6.7, "−1 and −2": 0.2}, "levels_from_the_conduction_edge_eV": {"(0/−2)": {"r²SCAN": -0.46, "HSE06": -0.6, "DD-PBE0": -0.98, "HISS": -1.04, "HSE06, relaxed": -0.65}, "(0/−1)": {"r²SCAN": 0.02, "HSE06": 0.19, "DD-PBE0": -0.17, "HISS": -0.14, "HSE06, relaxed": 0.09}, "(−1/−2)": {"r²SCAN": -0.94, "HSE06": -1.39, "DD-PBE0": -1.78, "HISS": -1.95, "HSE06, relaxed": -1.38}}, "those_levels_over_the_valence_edge_eV": {"(0/−2)": {"r²SCAN": 0.86, "HSE06": 1.81, "DD-PBE0": 2.29, "HISS": 2.26, "HSE06, relaxed": 1.85}, "(0/−1)": {"r²SCAN": 1.35, "HSE06": 2.6, "DD-PBE0": 3.09, "HISS": 3.17, "HSE06, relaxed": 2.59}, "(−1/−2)": {"r²SCAN": 0.38, "HSE06": 1.02, "DD-PBE0": 1.49, "HISS": 1.36, "HSE06, relaxed": 1.12}}, "correlation_energy_U,_the_second_electron's_level_less_the_first's_eV": {"r²SCAN": -0.97, "HSE06": -1.58, "DD-PBE0": -1.6, "HISS": -1.8, "HSE06, relaxed": -1.47}, "stablest_of_these_charges_at_the_conduction_edge,_before_any_hop": {"r²SCAN": "−2", "HSE06": "−2", "DD-PBE0": "−2", "HISS": "−2", "HSE06, relaxed": "−2"}, "those_methods_agree_on_it": true, "note_on_the_runs": "A run of rough relaxations has up to four, with the time of all and the steps of the longest.", "run_times": ["rough r²SCAN relaxations of a search, in our DFT code, 34 runs (174 to 175 atoms): 200 to 2,856 s each on 4 vCPUs (AMD EPYC, Intel Xeon).", "relaxations with a learned potential, and not DFT, 2 runs (175 atoms): 5 to 7 s each on one shared H100.", "r²SCAN relaxation and single point, in our DFT code, 3 runs (175 atoms): 276 to 433 s each on 8 vCPUs (AMD EPYC).", "single points in HSE06, DD-PBE0, HISS, with the search for lower states, in our DFT code, 3 runs (175 atoms): 40 to 117 s each on one H100.", "HSE06 relaxation and single point, in our DFT code, 4 runs (175 atoms): 28 to 59 s each on one H100.", "r²SCAN force constants by finite differences, in our DFT code, 3 runs (174 to 175 atoms): 267 to 866 s each on 8 vCPUs (AMD EPYC, Intel Xeon).", "the molecule O₂ in each method, in our DFT code (2 atoms): 291 s on 8 vCPUs (AMD EPYC).", "rough r²SCAN relaxations of a search, in our DFT code (174 atoms): 8 s on one H200.", "r²SCAN relaxation and single point, in our DFT code (174 atoms): 12 s on one H200.", "single points in HSE06, DD-PBE0, HISS, with the search for lower states, in our DFT code (174 atoms): 38 s on one H200.", "HSE06 relaxation and single point, in our DFT code (174 atoms): 20 s on one H200.", "single points in r²SCAN, HSE06, DD-PBE0, HISS, with the search for lower states, in our DFT code (174 atoms): 121 s on one H200.", "single points in HSE06, with the search for lower states, in our DFT code (174 atoms): 51 s on one H200."]}